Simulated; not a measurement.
{"formula": "Tl2HgBr4", "space_group": "C2/m", "property": "band gap", "method": {"name": "HSE06, without phonons or spin–orbit coupling, but for the values that name the coupling", "program": "dft", "known_error": "In our tests on 150 semiconductors to which it gave 1 to 4 eV, HSE06 missed the measured gap by 0.3 eV on average, and was up to about 1 eV too narrow in ionic ones."}, "notes": ["The change that spin–orbit coupling makes to the gap is from HSE06 made self-consistent with it.", "In our tests on five halides of Tl or Pb, HSE06's gap with the coupling was 0.4 to 1.0 eV narrower than the measured one.", "Coordinates of k are in the reciprocal axes of the conventional cell."], "caution": "The crystal's structure or ground state is in some doubt; see the notes after the results.", "structure": {"cell": {"a": 13.297, "b": 4.502, "c": 8.589, "beta": 118.85}, "sites": [["Tl", "4i", 0.3487, 0, 0.3104], ["Hg", "2a", 0, 0, 0], ["Br", "4i", 0.0532, 0, 0.333], ["Br", "4i", 0.3345, 0, 0.9245]], "relaxed_in": "r²SCAN+rVV10", "starting_structure": "a calculated one from the Alexandria database"}, "values": {"band_gap_eV": 2.77, "gap_type": "direct", "valence_top_at": "zone-boundary point k = (1, 0, 0)", "conduction_bottom_at": "zone-boundary point k = (1, 0, 0)", "least_direct_gap_eV": 2.77, "band_gap_with_spin_orbit_eV": 2.68, "least_direct_gap_with_spin_orbit_eV": 2.68}, "ground_state": {"method": "r²SCAN+rVV10", "program": "dft", "energy_above_hull_meV_per_atom": 27, "band_gap_eV": 2.23, "band_gap_with_spin_orbit_eV": 2.15, "magnetic_order": "none"}, "notes_on_the_results": {"notes": ["The remaining notes are on the crystal's structure and ground state.", "The crystal's strongest bonds, judged by their lengths, formed layers before its relaxation, and now form a three-dimensional network."]}, "run_times": {"this_property": ["HSE06 single point with band energies (7 atoms, 45 k-points, bands at 8 k-points): 18 s on 16 vCPUs (Intel Xeon).", "HSE06 single point (7 atoms, 24 k-points): 8 s on 16 vCPUs (Intel Xeon).", "HSE06+SOC single point (7 atoms, 24 k-points): 17 s on 16 vCPUs (AMD EPYC).", "Together these used 11 vCPU-minutes."]}}